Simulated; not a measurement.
{"formula": "Y2Mg17", "space_group": "R-3m", "property": "surface energy and work function", "of": {"face": "(0 0 0 1)", "terminations": ["3 Mg, with 3 Mg at 0.22 Å and 3 Mg at 0.44 Å beneath it as cut", "Mg, with Y2Mg6 at 1.50 Å beneath it as cut"]}, "method": {"name": "r²SCAN on a slab", "program": "dft", "known_error": "In our r²SCAN tests, work functions were 0.2 eV too low on average and up to 0.7 (37 faces of 16 crystals), and five elements' mean surface energies within 21% of measurement; compounds' are untested."}, "notes": ["The surface stress is rough: in our test on one face of a metal, it went from 0.8 to 1.9 N/m with the mesh and the thickness.", "The cut breaks 26.7 Mg–Mg (2.98 to 3.25 Å) and 15.6 Y–Mg (3.49 to 4.01 Å) bonds per nm², for the two new faces together.", "The slab's two sides differ, so its energy and stress are their means, and any pair of numbers is in the order of the terminations.", "The slab is bare and stoichiometric. A learned potential (PET-OMat) chose its cut and starting positions, from which r²SCAN relaxed it, with its middle held. A reconstruction may have been missed, and no other thickness was tried."], "structure": {"cell": {"a": 10.183, "c": 15.167}, "sites": [["Y", "6c", 0, 0, 0.3295], ["Mg", "6c", 0, 0, 0.0992], ["Mg", "9d", 0.5, 0, 0.5], ["Mg", "18f", 0.3044, 0, 0], ["Mg", "18h", 0.1628, 0.8372, 0.4855]], "relaxed_in": "r²SCAN", "starting_structure": "a calculated one from the Alexandria database", "slab": {"atoms": 57, "thickness_A": 15.2, "surface_cell": {"a": 10.18, "b": 10.18, "gamma": 120.0}}}, "values": {"mean_surface_energy_J_per_m2": 0.79, "work_function_eV": [3.81, 3.72], "mean_tensile_surface_stress_averaged_over_directions_N_per_m": 1.6, "outer_atoms_move_out_from_slab_middle_A": [{"Mg": 0.27}, {"Mg": -0.27}]}, "ground_state": {"method": "r²SCAN", "program": "dft", "energy_above_hull_meV_per_atom": 14, "magnetic_order": "none"}, "notes_on_the_results": {"notes": ["Another cut of this face gives 0.78 J/m², as the mean of its two sides."]}, "run_times": {"this_property": ["The learned potential PET-OMat, first guess at the structure, which DFT may not use (19 atoms): 10 s on 4 vCPUs (AMD EPYC).", "The learned potential PET-OMat, screening and relaxations of candidate slabs, 3 runs (at most 112 atoms): from 2.6 min (1 face) to 5.1 min (12 faces) on 16 vCPUs (AMD EPYC), summing to 11 min.", "r²SCAN relaxation in a fixed cell, 7 runs (cell with vacuum): from 75 s (38 atoms, 20 k-points, 4 steps) to 2.9 min (76 atoms, 10 k-points, 5 steps) on 16 vCPUs (Intel Xeon), summing to 12 min.", "r²SCAN single point, 12 runs: from 30 s (19 atoms, 441 k-points) to 2.4 min (76 atoms, 21 k-points, cell with vacuum) on 16 vCPUs (Intel Xeon), summing to 15 min.", "Together these used 10 vCPU-hours.", "These runs were for 7 cuts of its faces together."]}}